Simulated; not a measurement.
{"formula": "Ca2LaIrO6", "space_group": "P2_1/c", "property": "Mössbauer parameters", "of": {"nucleus": "193Ir"}, "method": {"name": "r²SCAN", "program": "dft", "known_error": "These runs use the DFT code's usual PAW data, as the ground state did."}, "notes": ["The hyperfine field rests on the calculated magnetic order, leaves out its orbital and dipolar parts, which can be as large, and isn't given as a value. It has hardly been tested at this nucleus, and may be several times off.", "Spin–orbit coupling is left out, which can move the gradients at and beside Ir. In our tests it moved some heavy elements' by next to nothing, and Bi's in Bi₂Se₃ by over half.", "The gradients are those of the magnetic state, whose order, uneven filling of the orbitals or slight distortion can give a site a gradient or an asymmetry that the structure's symmetry forbids.", "The gradient at Ir depends on how its open d shell is filled, which spin–orbit coupling, left out here, can change. In our tests on four salts of Fe with nearly degenerate d orbitals, the splittings were mostly 1.6 to 3 times too large.", "The remaining notes are on the crystal's structure and ground state.", "Without a U, r²SCAN can turn an insulating oxide or halide with moments into a metal.", "The magnetic orders were compared without spin–orbit coupling, which is strong on Ir, and can change which is lowest.", "r²SCAN can give a metal moments that are too large, or that the real one lacks, and can choose the wrong order."], "caution": "The crystal's structure or ground state is in some doubt; see the notes after the results.", "values": {"sites": {"Ir": {"isomer_shift_mm_per_s": -0.12, "quadrupole_splitting_mm_per_s": 3.99, "Vzz_1e21_V_per_m2": 25.8, "asymmetry": 0.16, "Vzz_axis": "towards a neighbouring O", "contact_hyperfine_field_T": null}}}, "structure": {"cell": {"a": 5.609, "b": 5.961, "c": 9.98, "beta": 124.78}, "sites": [["Ca", "4e", 0.244, 0.0519, 0.7341], ["La", "2a", 0, 0, 0], ["Ir", "2d", 0.5, 0, 0.5], ["O", "4e", 0.1558, 0.0732, 0.2744], ["O", "4e", 0.2511, 0.6705, 0.0464], ["O", "4e", 0.4235, 0.2302, 0.0785]], "relaxed_in": "r²SCAN", "starting_structure": "a guess, made by putting other elements into a known structure and scaling its cell"}, "ground_state": {"method": "r²SCAN", "program": "dft", "energy_above_hull_meV_per_atom": 91, "magnetic_order": "ferromagnetic", "kind_of_order_is_decided_in_this_method": false}, "notes_on_the_results": {"notes": ["The parameters are for atoms at rest. Velocities are for the γ ray of 73 keV. The splitting has the sign of eQVzz, for the ground level's tabulated quadrupole moment Q of +751 mb (Stone, IAEA, INDC(NDS)-0833, 2021).", "At Ir the calculation gives a contact hyperfine field of −65.1 T, counted as positive along the crystal's net spin moment.", "By Löwdin's projections in the DFT code, Ir's d orbitals hold 6.73 electrons, and dxy + dx²−y² − (dxz + dyz)/2 − dz² is +0.47, with z along the axis of Vzz. These counts move charge from anions to cations, so they compare only between sites with like neighbours, and to about 0.03 electron. A positive imbalance makes Vzz more positive, but uneven p orbitals, which aren't counted, often outweigh it.", "The isomer shift is against Ir metal, from the density at the nucleus by a straight line that is fitted to the measured shifts of 7 sites. So few sites make the known error itself unsure, and five of them are complex ions, which we calculated in salts of our own choice.", "The remaining notes are on the crystal's structure and ground state.", "The crystal's relaxation moved far from the starting structure.", "The magnetic order is undecided, since the lowest states are too close to rank with confidence.", "The gap depends on the order: in r²SCAN and on the same k-points, another state, with opposed spins and no net moment, has a gap of 0.41 eV.", "By the formula's charges, its Ir has four 5d electrons, and in an octahedron spin–orbit coupling usually leaves such an ion with no moment (J = 0). So the real crystal may well have no moments on Ir, and no order of them. In our tests K₂OsBr₆ and Ba₂YIrO₆ kept their moments even with the coupling, though both are really non-magnetic (Warzanowski et al., doi:10.1103/PhysRevB.108.125120, 2023; and Hammerath et al., arXiv:1707.06027, 2017)."]}, "run_times": {"this_property": ["r²SCAN single point with electric field gradients (20 atoms, 672 k-points, spin-polarised): 2.4 min on 16 vCPUs (Intel Xeon).", "r²SCAN single point with electric field gradients on a coarser k-mesh as a check (20 atoms, 336 k-points, spin-polarised): 50 s on 16 vCPUs (Intel Xeon).", "r²SCAN single point (20 atoms, 384 k-points, spin-polarised): 1.7 min on 16 vCPUs (AMD EPYC).", "Together these used 80 vCPU-minutes."]}}